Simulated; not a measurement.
{"series": "On chlorides, heavier halides and chlorinated surfaces, a metal atom takes 2 hfac in exchange for the surface's halide", "what_changes": "the surface", "about": "These values are gathered from the members' own records, and the series may have further members that aren't given here. A pair of members is compared in the methods that have both. The methods disagree on it if two put it in opposite orders, each by more than any stated margin, and it's otherwise too close to tell if one is within that margin. Signs are counted likewise. A percentage is null where the mean size is within the margin. Agreement between methods doesn't show that they're right.", "quantities": [{"quantity": "the energy to take up the last ligand from its acid, in eV", "methods_and_checks": ["A model of a step in thermal atomic layer etching. Materials and reagents are varied systematically, so this pair needn't be a known or workable etch. Each value is the energy of its equation's right side less the left, so a large positive one is a very unfavourable step. What isn't in square brackets is a gas. Each gas is the one written molecule, though some would condense or form dimers, as those of Al and Ga do strongly. Plane-wave PAW DFT, with no zero-point terms. Learned potentials proposed the structures, r²SCAN+rVV10 converged them, and any other method is a single point on those. RPBE has no dispersion term, so can put a state that dispersion binds, as it does a large adsorbed molecule, far too high. This sort missed our check against the temperatures at which chlorosilanes and TiCl₄ begin to etch fluoride powders, which tests only an order. Over 17 cases, the energy of an atom's whole removal from one flat face in r²SCAN+rVV10 put 28 of 38 like pairs (74%) in the measured order, where the mark was 75% and chance gives 50%. Those cases rest on seven slabs, and no other ligand or sort of surface was tested. With two or more ligands on the atom, one search alone can miss a far lower form. "], "members": [{"member": "CoCl₂(10-14)", "note": "[Co with 1 hfac] + Hhfac → [Co with 2 hfac] + HCl. hfac is hexafluoroacetylacetonate. HSE06-D3(BJ) is less sure here. Its own record lists a doubt.", "r²SCAN+rVV10": -0.01, "HSE06-D3(BJ)": 0.32, "rev-vdW-DF2": 0.16, "RPBE": 1.09, "ωB97M-V": 0.04}, {"member": "CoCl₂(10-14) with one added CoCl₂ unit", "note": "[Co with 1 hfac] + Hhfac → [Co with 2 hfac] + HCl. It starts from a rebuilt surface, 0.15 eV below the prepared one in r²SCAN+rVV10, in which the Co atom has moved 2.9 Å and has 4 Cl as neighbours. With 2 hfac, the Co atom has moved 4.0 Å from its place in the rebuilt surface. hfac is hexafluoroacetylacetonate. HSE06-D3(BJ) and rev-vdW-DF2 are less sure here.", "r²SCAN+rVV10": -0.06, "HSE06-D3(BJ)": 0.11, "rev-vdW-DF2": 0.18, "RPBE": 1.01, "ωB97M-V": -0.19}, {"member": "CuCl₂(001)", "note": "[Cu with 1 hfac] + Hhfac → [Cu with 2 hfac] + HCl. With 2 hfac, the Cu atom has moved 4.7 Å from its site, and is already partly removed. In the surface with 2 hfac on its Cu atom and 2 Cl fewer, the gap has all but closed in r²SCAN+rVV10, and the methods can differ much over that. hfac is hexafluoroacetylacetonate. HSE06-D3(BJ), RPBE and rev-vdW-DF2 are less sure here. Its own record lists a doubt.", "r²SCAN+rVV10": 0.22, "HSE06-D3(BJ)": 0.49, "rev-vdW-DF2": -0.18, "RPBE": 0.84}, {"member": "FeCl₂(10-14)", "note": "[Fe with 1 hfac] + Hhfac → [Fe with 2 hfac] + HCl. With 2 hfac, a form with a ligand on a neighbouring atom may lie lower. hfac is hexafluoroacetylacetonate. HSE06-D3(BJ), RPBE and rev-vdW-DF2 are less sure here. Its own record lists a doubt.", "r²SCAN+rVV10": 0.04, "HSE06-D3(BJ)": 0.32, "rev-vdW-DF2": 0.13, "RPBE": 1.23}, {"member": "GaN(0001), with three Cl for every four top Ga atoms", "note": "No reliable value was found."}, {"member": "LaCl₃(10-10)", "note": "[La with 1 hfac] + Hhfac → [La with 2 hfac] + HCl. With 2 hfac, a ligand is mainly bonded to a neighbouring La atom. hfac is hexafluoroacetylacetonate.", "r²SCAN+rVV10": -0.33, "HSE06-D3(BJ)": 0.02, "rev-vdW-DF2": -0.15, "RPBE": 0.95, "ωB97M-V": -0.43}, {"member": "MgCl₂(10-14)", "note": "[Mg with 1 hfac] + Hhfac → [Mg with 2 hfac] + HCl. hfac is hexafluoroacetylacetonate.", "r²SCAN+rVV10": -0.41, "HSE06-D3(BJ)": -0.18, "rev-vdW-DF2": -0.29, "RPBE": 0.47, "ωB97M-V": -0.39}, {"member": "MnCl₂(10-14)", "note": "[Mn with 1 hfac] + Hhfac → [Mn with 2 hfac] + HCl. hfac is hexafluoroacetylacetonate.", "r²SCAN+rVV10": -0.08, "HSE06-D3(BJ)": 0.17, "rev-vdW-DF2": 0.05, "RPBE": 0.77, "ωB97M-V": -0.04}, {"member": "NiCl₂(10-14)", "note": "[Ni with 1 hfac] + Hhfac → [Ni with 2 hfac] + HCl. With 2 hfac, a form with a ligand on a neighbouring atom may lie lower. hfac is hexafluoroacetylacetonate. HSE06-D3(BJ) is less sure here. Its own record lists a doubt.", "r²SCAN+rVV10": 0.05, "HSE06-D3(BJ)": 0.37, "RPBE": 1.33, "ωB97M-V": 0.02}, {"member": "NiCl₂(10-14) with one added NiCl₂ unit", "note": "[Ni with 1 hfac] + Hhfac → [Ni with 2 hfac] + HCl. It starts from a rebuilt surface, 0.07 eV below the prepared one in r²SCAN+rVV10, in which the Ni atom has moved 2.9 Å and has 4 Cl as neighbours. hfac is hexafluoroacetylacetonate. HSE06-D3(BJ) and rev-vdW-DF2 are less sure here. Its own record lists a doubt.", "HSE06-D3(BJ)": -0.07, "rev-vdW-DF2": -0.06, "RPBE": 0.57, "ωB97M-V": -0.39}, {"member": "chlorinated monoclinic HfO₂(-111), with 9.2 Cl per nm²", "note": "[Hf with 1 hfac] + Hhfac → [Hf with 2 hfac] + HCl. It starts from a rebuilt surface, 0.76 eV below the prepared one in r²SCAN+rVV10, in which the Hf atom has already come out onto the surface, 3.2 Å from its site, and has 5 Cl and 1 O as neighbours. Some O and Cl have also changed sites. hfac is hexafluoroacetylacetonate. Its own record lists a doubt.", "r²SCAN+rVV10": -0.29, "HSE06-D3(BJ)": -0.1, "rev-vdW-DF2": -0.15, "RPBE": 0.76, "ωB97M-V": -0.36}, {"member": "α-PdCl₂(110)", "note": "[Pd with 1 hfac] + Hhfac → [Pd with 2 hfac] + HCl. hfac is hexafluoroacetylacetonate. By a learned potential, the surface with 2 hfac on its Pd atom and 2 Cl fewer is metastable by about 0.2 eV.", "r²SCAN+rVV10": 0.63, "HSE06-D3(BJ)": 0.8, "rev-vdW-DF2": 0.73, "RPBE": 1.53}]}, {"quantity": "the energy for the atom to leave with its ligands, in eV", "methods_and_checks": ["A model of a step in thermal atomic layer etching. Materials and reagents are varied systematically, so this pair needn't be a known or workable etch. Each value is the energy of its equation's right side less the left, so a large positive one is a very unfavourable step. What isn't in square brackets is a gas. Each gas is the one written molecule, though some would condense or form dimers, as those of Al and Ga do strongly. Plane-wave PAW DFT, with no zero-point terms. Learned potentials proposed the structures, r²SCAN+rVV10 converged them, and any other method is a single point on those. RPBE has no dispersion term, so can put a state that dispersion binds, as it does a large adsorbed molecule, far too high. This sort missed our check against the temperatures at which chlorosilanes and TiCl₄ begin to etch fluoride powders, which tests only an order. Over 17 cases, the energy of an atom's whole removal from one flat face in r²SCAN+rVV10 put 28 of 38 like pairs (74%) in the measured order, where the mark was 75% and chance gives 50%. Those cases rest on seven slabs, and no other ligand or sort of surface was tested. With two or more ligands on the atom, one search alone can miss a far lower form. "], "members": [{"member": "CoCl₂(10-14)", "note": "[Co with 2 hfac] → [vacancy] + Co(hfac)₂. In r²SCAN+rVV10 another spin of Co(hfac)₂ lies within 0.3 eV, which the other methods didn't calculate and may prefer. HSE06-D3(BJ) is less sure here. Its own record lists a doubt.", "r²SCAN+rVV10": 1.63, "HSE06-D3(BJ)": 1.45, "rev-vdW-DF2": 0.85, "RPBE": -1.57, "ωB97M-V": 2.01}, {"member": "CoCl₂(10-14) with one added CoCl₂ unit", "note": "[Co with 2 hfac] → [vacancy] + Co(hfac)₂. It starts from a rebuilt surface, 0.15 eV below the prepared one in r²SCAN+rVV10, in which the Co atom has moved 2.9 Å and has 4 Cl as neighbours. With 2 hfac, the Co atom has moved 4.0 Å from its place in the rebuilt surface. In r²SCAN+rVV10 another spin of Co(hfac)₂ lies within 0.3 eV, which the other methods didn't calculate and may prefer. HSE06-D3(BJ) and rev-vdW-DF2 are less sure here.", "r²SCAN+rVV10": 1.34, "HSE06-D3(BJ)": 1.08, "rev-vdW-DF2": 0.93, "RPBE": -1.15, "ωB97M-V": 1.52}, {"member": "CuCl₂(001)", "note": "[Cu with 2 hfac] → [vacancy] + Cu(hfac)₂. With 2 hfac, the Cu atom has moved 4.7 Å from its site, and is already partly removed. In the surface with 2 hfac on its Cu atom and 2 Cl fewer, the gap has all but closed in r²SCAN+rVV10, and the methods can differ much over that. HSE06-D3(BJ), RPBE and rev-vdW-DF2 are less sure here. Its own record lists a doubt.", "r²SCAN+rVV10": 1.21, "HSE06-D3(BJ)": 0.98, "rev-vdW-DF2": 1.31, "RPBE": -1.06}, {"member": "FeCl₂(10-14)", "note": "[Fe with 2 hfac] → [vacancy] + Fe(hfac)₂. With 2 hfac, a form with a ligand on a neighbouring atom may lie lower. HSE06-D3(BJ), RPBE and rev-vdW-DF2 are less sure here. Its own record lists a doubt.", "r²SCAN+rVV10": 1.21, "HSE06-D3(BJ)": 2.17, "rev-vdW-DF2": 0.19, "RPBE": -2.3}, {"member": "LaCl₃(10-10)", "note": "[La with 2 hfac] → [vacancy] + LaCl(hfac)₂. With 2 hfac, a ligand is mainly bonded to a neighbouring La atom.", "r²SCAN+rVV10": 4.45, "HSE06-D3(BJ)": 4.23, "rev-vdW-DF2": 3.81, "RPBE": 0.23, "ωB97M-V": 4.9}, {"member": "MgCl₂(10-14)", "note": "[Mg with 2 hfac] → [vacancy] + Mg(hfac)₂.", "r²SCAN+rVV10": 2.31, "HSE06-D3(BJ)": 2.12, "rev-vdW-DF2": 1.91, "RPBE": -0.19, "ωB97M-V": 2.35}, {"member": "MnCl₂(10-14)", "note": "[Mn with 2 hfac] → [vacancy] + Mn(hfac)₂.", "r²SCAN+rVV10": 2.15, "HSE06-D3(BJ)": 2.01, "rev-vdW-DF2": 1.55, "RPBE": -0.65, "ωB97M-V": 2.33}, {"member": "NiCl₂(10-14)", "note": "[Ni with 2 hfac] → [vacancy] + Ni(hfac)₂. With 2 hfac, a form with a ligand on a neighbouring atom may lie lower. In r²SCAN+rVV10 another spin of Ni(hfac)₂ lies within 0.3 eV, which the other methods didn't calculate and may prefer. The Ni ion's spin changes, on which methods differ much. Its own record lists a doubt.", "r²SCAN+rVV10": 2.12, "HSE06-D3(BJ)": 1.91, "rev-vdW-DF2": 0.84, "RPBE": -1.45, "ωB97M-V": 2.5}, {"member": "NiCl₂(10-14) with one added NiCl₂ unit", "note": "[Ni with 2 hfac] → [vacancy] + Ni(hfac)₂. It starts from a rebuilt surface, 0.07 eV below the prepared one in r²SCAN+rVV10, in which the Ni atom has moved 2.9 Å and has 4 Cl as neighbours. In r²SCAN+rVV10 another spin of Ni(hfac)₂ lies within 0.3 eV, which the other methods didn't calculate and may prefer. The Ni ion's spin changes, on which methods differ much. rev-vdW-DF2 is less sure here. Its own record lists a doubt.", "r²SCAN+rVV10": 1.64, "HSE06-D3(BJ)": 1.56, "rev-vdW-DF2": 0.51, "RPBE": -1.21, "ωB97M-V": 1.99}, {"member": "chlorinated monoclinic HfO₂(-111), with 9.2 Cl per nm²", "note": "[Hf with 2 hfac] → [vacancy] + HfCl₂(hfac)₂. It starts from a rebuilt surface, 0.76 eV below the prepared one in r²SCAN+rVV10, in which the Hf atom has already come out onto the surface, 3.2 Å from its site, and has 5 Cl and 1 O as neighbours. Some O and Cl have also changed sites. Around the vacancy, 1 of the surface's own O has changed site. That state's energy includes this, on which the methods can differ much. Its own record lists a doubt.", "r²SCAN+rVV10": 2.02, "HSE06-D3(BJ)": 2.13, "rev-vdW-DF2": 1.5, "RPBE": -1.17, "ωB97M-V": 2.33}, {"member": "α-PdCl₂(110)", "note": "[Pd with 2 hfac] → [vacancy] + Pd(hfac)₂. By a learned potential, the surface with 2 hfac on its Pd atom and 2 Cl fewer is metastable by about 0.2 eV. In r²SCAN+rVV10 the vacancy can heal by 1.3 eV.", "r²SCAN+rVV10": 1.85, "HSE06-D3(BJ)": 1.96, "rev-vdW-DF2": 1.25, "RPBE": -1.17}], "agreement": {"margin": 0.03, "all methods but RPBE": {"on_each_member's_sign": {"agree": 11, "disagree": 0}, "on_each_pair's_order": {"agree": 29, "disagree": 23, "too_close_to_tell": 3}}, "all methods": {"on_each_member's_sign": {"agree": 1, "disagree": 10}, "on_each_pair's_order": {"agree": 24, "disagree": 25, "too_close_to_tell": 6}}, "HSE06-D3(BJ) against r²SCAN+rVV10": {"on_each_member's_sign": {"agree": 11, "disagree": 0}, "on_each_pair's_order": {"agree": 40, "disagree": 11, "too_close_to_tell": 4}, "mean_difference": -0.03, "mean_absolute_difference_as_percent_of_the_mean_size": 12.3, "mean_absolute_difference_in_changes_between_members_as_percent_of_their_mean_size": 35.9}, "rev-vdW-DF2 against r²SCAN+rVV10": {"on_each_member's_sign": {"agree": 11, "disagree": 0}, "on_each_pair's_order": {"agree": 41, "disagree": 10, "too_close_to_tell": 4}, "mean_difference": -0.662, "mean_absolute_difference_as_percent_of_the_mean_size": 34.1, "mean_absolute_difference_in_changes_between_members_as_percent_of_their_mean_size": 50.1}, "ωB97M-V against r²SCAN+rVV10": {"on_each_member's_sign": {"agree": 8, "disagree": 0}, "on_each_pair's_order": {"agree": 22, "disagree": 1, "too_close_to_tell": 5}, "mean_difference": 0.284, "mean_absolute_difference_as_percent_of_the_mean_size": 12.9, "mean_absolute_difference_in_changes_between_members_as_percent_of_their_mean_size": 16.8}, "RPBE against r²SCAN+rVV10": {"on_each_member's_sign": {"agree": 1, "disagree": 10}, "on_each_pair's_order": {"agree": 37, "disagree": 12, "too_close_to_tell": 6}, "mean_difference": -3.06, "mean_absolute_difference_as_percent_of_the_mean_size": 153.3, "mean_absolute_difference_in_changes_between_members_as_percent_of_their_mean_size": 74.8}}}, {"quantity": "the energy of the whole removal from this site, in eV", "methods_and_checks": ["A model of a step in thermal atomic layer etching. Materials and reagents are varied systematically, so this pair needn't be a known or workable etch. Each value is the energy of its equation's right side less the left, so a large positive one is a very unfavourable step. What isn't in square brackets is a gas. Each gas is the one written molecule, though some would condense or form dimers, as those of Al and Ga do strongly. Plane-wave PAW DFT, with no zero-point terms. Learned potentials proposed the structures, r²SCAN+rVV10 converged them, and any other method is a single point on those. RPBE has no dispersion term, so can put a state that dispersion binds, as it does a large adsorbed molecule, far too high. This sort missed our check against the temperatures at which chlorosilanes and TiCl₄ begin to etch fluoride powders, which tests only an order. Over 17 cases, the energy of an atom's whole removal from one flat face in r²SCAN+rVV10 put 28 of 38 like pairs (74%) in the measured order, where the mark was 75% and chance gives 50%. Those cases rest on seven slabs, and no other ligand or sort of surface was tested. With two or more ligands on the atom, one search alone can miss a far lower form. "], "members": [{"member": "CoCl₂(10-14)", "note": "[surface] + 2 Hhfac → [vacancy] + Co(hfac)₂ + 2 HCl. In r²SCAN+rVV10 another spin of Co(hfac)₂ lies within 0.3 eV, which the other methods didn't calculate and may prefer. HSE06-D3(BJ) is less sure here. Its own record lists a doubt.", "r²SCAN+rVV10": 2.0, "HSE06-D3(BJ)": 2.33, "rev-vdW-DF2": 1.51, "RPBE": 0.58, "ωB97M-V": 2.37}, {"member": "CoCl₂(10-14) with one added CoCl₂ unit", "note": "[surface] + 2 Hhfac → [vacancy] + Co(hfac)₂ + 2 HCl. It starts from a rebuilt surface, 0.15 eV below the prepared one in r²SCAN+rVV10, in which the Co atom has moved 2.9 Å and has 4 Cl as neighbours. In r²SCAN+rVV10 another spin of Co(hfac)₂ lies within 0.3 eV, which the other methods didn't calculate and may prefer. HSE06-D3(BJ) and rev-vdW-DF2 are less sure here.", "r²SCAN+rVV10": 0.71, "HSE06-D3(BJ)": 0.69, "rev-vdW-DF2": 0.83, "RPBE": 0.07, "ωB97M-V": 0.6}, {"member": "CuCl₂(001)", "note": "[surface] + 2 Hhfac → [vacancy] + Cu(hfac)₂ + 2 HCl. HSE06-D3(BJ), RPBE and rev-vdW-DF2 are less sure here. Its own record lists a doubt.", "r²SCAN+rVV10": 2.86, "HSE06-D3(BJ)": 3.13, "rev-vdW-DF2": 2.48, "RPBE": 1.26}, {"member": "FeCl₂(10-14)", "note": "[surface] + 2 Hhfac → [vacancy] + Fe(hfac)₂ + 2 HCl. HSE06-D3(BJ), RPBE and rev-vdW-DF2 are less sure here. Its own record lists a doubt.", "r²SCAN+rVV10": 1.46, "HSE06-D3(BJ)": 2.94, "rev-vdW-DF2": 0.71, "RPBE": -0.21}, {"member": "LaCl₃(10-10)", "note": "[surface] + 2 Hhfac → [vacancy] + LaCl(hfac)₂ + 2 HCl.", "r²SCAN+rVV10": 3.93, "HSE06-D3(BJ)": 4.12, "rev-vdW-DF2": 3.53, "RPBE": 1.53, "ωB97M-V": 4.26}, {"member": "MgCl₂(10-14)", "note": "[surface] + 2 Hhfac → [vacancy] + Mg(hfac)₂ + 2 HCl.", "r²SCAN+rVV10": 1.91, "HSE06-D3(BJ)": 2.09, "rev-vdW-DF2": 1.7, "RPBE": 0.84, "ωB97M-V": 1.93}, {"member": "MnCl₂(10-14)", "note": "[surface] + 2 Hhfac → [vacancy] + Mn(hfac)₂ + 2 HCl.", "r²SCAN+rVV10": 2.35, "HSE06-D3(BJ)": 2.63, "rev-vdW-DF2": 1.98, "RPBE": 1.03, "ωB97M-V": 2.54}, {"member": "NiCl₂(10-14)", "note": "[surface] + 2 Hhfac → [vacancy] + Ni(hfac)₂ + 2 HCl. In r²SCAN+rVV10 another spin of Ni(hfac)₂ lies within 0.3 eV, which the other methods didn't calculate and may prefer. The Ni ion's spin changes, on which methods differ much. Its own record lists a doubt.", "r²SCAN+rVV10": 2.49, "HSE06-D3(BJ)": 2.82, "rev-vdW-DF2": 1.68, "RPBE": 0.92, "ωB97M-V": 2.83}, {"member": "NiCl₂(10-14) with one added NiCl₂ unit", "note": "[surface] + 2 Hhfac → [vacancy] + Ni(hfac)₂ + 2 HCl. It starts from a rebuilt surface, 0.07 eV below the prepared one in r²SCAN+rVV10, in which the Ni atom has moved 2.9 Å and has 4 Cl as neighbours. In r²SCAN+rVV10 another spin of Ni(hfac)₂ lies within 0.3 eV, which the other methods didn't calculate and may prefer. The Ni ion's spin changes, on which methods differ much. RPBE and rev-vdW-DF2 are less sure here. Its own record lists a doubt.", "r²SCAN+rVV10": 0.61, "HSE06-D3(BJ)": 0.96, "rev-vdW-DF2": -0.04, "ωB97M-V": 0.86}, {"member": "chlorinated monoclinic HfO₂(-111), with 9.2 Cl per nm²", "note": "[surface] + 2 Hhfac → [vacancy] + HfCl₂(hfac)₂ + 2 HCl. It starts from a rebuilt surface, 0.76 eV below the prepared one in r²SCAN+rVV10, in which the Hf atom has already come out onto the surface, 3.2 Å from its site, and has 5 Cl and 1 O as neighbours. Some O and Cl have also changed sites. Around the vacancy, 1 of the surface's own O has changed site. That state's energy includes this, on which the methods can differ much. Its own record lists a doubt.", "r²SCAN+rVV10": 1.42, "HSE06-D3(BJ)": 1.87, "rev-vdW-DF2": 1.17, "RPBE": 0.0, "ωB97M-V": 1.55}, {"member": "α-PdCl₂(110)", "note": "[surface] + 2 Hhfac → [vacancy] + Pd(hfac)₂ + 2 HCl. In r²SCAN+rVV10 the vacancy can heal by 1.3 eV.", "r²SCAN+rVV10": 3.64, "HSE06-D3(BJ)": 4.24, "rev-vdW-DF2": 3.15, "RPBE": 1.4}]}, {"quantity": "the energy of the whole removal from the bulk crystal, in eV", "methods_and_checks": ["A model of a step in thermal atomic layer etching. Materials and reagents are varied systematically, so this pair needn't be a known or workable etch. Each value is the energy of its equation's right side less the left, so a large positive one is a very unfavourable step. What isn't in square brackets is a gas. Each gas is the one written molecule, though some would condense or form dimers, as those of Al and Ga do strongly. Plane-wave PAW DFT, with no zero-point terms. Learned potentials proposed the structures, r²SCAN+rVV10 converged them, and any other method is a single point on those. RPBE has no dispersion term, so can put a state that dispersion binds, as it does a large adsorbed molecule, far too high. This sort missed our check against the temperatures at which chlorosilanes and TiCl₄ begin to etch fluoride powders, which tests only an order. Over 17 cases, the energy of an atom's whole removal from one flat face in r²SCAN+rVV10 put 28 of 38 like pairs (74%) in the measured order, where the mark was 75% and chance gives 50%. Those cases rest on seven slabs, and no other ligand or sort of surface was tested. With two or more ligands on the atom, one search alone can miss a far lower form. "], "members": [{"member": "CoCl₂(10-14)", "note": "[Co's share of the crystal] + 2 Hhfac → Co(hfac)₂ + 2 HCl. In r²SCAN+rVV10 another spin of Co(hfac)₂ lies within 0.3 eV, which the other methods didn't calculate and may prefer. It doesn't depend on the face. Its own record lists a doubt.", "r²SCAN+rVV10": 1.45, "HSE06-D3(BJ)": 1.66, "rev-vdW-DF2": 1.28, "RPBE": 0.47, "ωB97M-V": 1.64}, {"member": "CoCl₂(10-14) with one added CoCl₂ unit", "note": "[Co's share of the crystal] + 2 Hhfac → Co(hfac)₂ + 2 HCl. In r²SCAN+rVV10 another spin of Co(hfac)₂ lies within 0.3 eV, which the other methods didn't calculate and may prefer. It doesn't depend on the face.", "r²SCAN+rVV10": 1.45, "HSE06-D3(BJ)": 1.66, "rev-vdW-DF2": 1.28, "RPBE": 0.47, "ωB97M-V": 1.64}, {"member": "CuCl₂(001)", "note": "[Cu's share of the crystal] + 2 Hhfac → Cu(hfac)₂ + 2 HCl. It doesn't depend on the face. Its own record lists a doubt.", "r²SCAN+rVV10": 1.31, "HSE06-D3(BJ)": 1.53, "rev-vdW-DF2": 1.25, "RPBE": 0.53}, {"member": "FeCl₂(10-14)", "note": "[Fe's share of the crystal] + 2 Hhfac → Fe(hfac)₂ + 2 HCl. It doesn't depend on the face. Its own record lists a doubt.", "r²SCAN+rVV10": 1.2, "HSE06-D3(BJ)": 1.65, "rev-vdW-DF2": 1.08, "RPBE": 0.28}, {"member": "LaCl₃(10-10)", "note": "[La's share of the crystal] + 2 Hhfac → LaCl(hfac)₂ + 2 HCl. It doesn't depend on the face.", "r²SCAN+rVV10": 2.49, "HSE06-D3(BJ)": 2.68, "rev-vdW-DF2": 2.21, "RPBE": 0.82, "ωB97M-V": 2.62}, {"member": "MgCl₂(10-14)", "note": "[Mg's share of the crystal] + 2 Hhfac → Mg(hfac)₂ + 2 HCl. It doesn't depend on the face.", "r²SCAN+rVV10": 1.23, "HSE06-D3(BJ)": 1.4, "rev-vdW-DF2": 1.05, "RPBE": 0.38, "ωB97M-V": 1.24}, {"member": "MnCl₂(10-14)", "note": "[Mn's share of the crystal] + 2 Hhfac → Mn(hfac)₂ + 2 HCl. It doesn't depend on the face.", "r²SCAN+rVV10": 1.83, "HSE06-D3(BJ)": 2.03, "rev-vdW-DF2": 1.57, "RPBE": 0.82, "ωB97M-V": 1.92}, {"member": "NiCl₂(10-14)", "note": "[Ni's share of the crystal] + 2 Hhfac → Ni(hfac)₂ + 2 HCl. In r²SCAN+rVV10 another spin of Ni(hfac)₂ lies within 0.3 eV, which the other methods didn't calculate and may prefer. The Ni ion's spin changes, on which methods differ much. It doesn't depend on the face. Its own record lists a doubt.", "r²SCAN+rVV10": 1.68, "HSE06-D3(BJ)": 2.08, "rev-vdW-DF2": 0.96, "RPBE": 0.42, "ωB97M-V": 1.99}, {"member": "NiCl₂(10-14) with one added NiCl₂ unit", "note": "[Ni's share of the crystal] + 2 Hhfac → Ni(hfac)₂ + 2 HCl. In r²SCAN+rVV10 another spin of Ni(hfac)₂ lies within 0.3 eV, which the other methods didn't calculate and may prefer. The Ni ion's spin changes, on which methods differ much. It doesn't depend on the face. Its own record lists a doubt.", "r²SCAN+rVV10": 1.68, "HSE06-D3(BJ)": 2.08, "rev-vdW-DF2": 0.96, "RPBE": 0.42, "ωB97M-V": 1.99}, {"member": "α-PdCl₂(110)", "note": "[Pd's share of the crystal] + 2 Hhfac → Pd(hfac)₂ + 2 HCl. It doesn't depend on the face.", "r²SCAN+rVV10": 1.34, "HSE06-D3(BJ)": 1.7, "rev-vdW-DF2": 1.22, "RPBE": 0.51}], "agreement": {"margin": 0.03, "all methods but RPBE": {"on_each_member's_sign": {"agree": 10, "disagree": 0}, "on_each_pair's_order": {"agree": 20, "disagree": 17, "too_close_to_tell": 8}}, "all methods": {"on_each_member's_sign": {"agree": 10, "disagree": 0}, "on_each_pair's_order": {"agree": 19, "disagree": 20, "too_close_to_tell": 6}}, "HSE06-D3(BJ) against r²SCAN+rVV10": {"on_each_member's_sign": {"agree": 10, "disagree": 0}, "on_each_pair's_order": {"agree": 34, "disagree": 5, "too_close_to_tell": 6}, "mean_difference": 0.281, "mean_absolute_difference_as_percent_of_the_mean_size": 17.9, "mean_absolute_difference_in_changes_between_members_as_percent_of_their_mean_size": 29.2}, "rev-vdW-DF2 against r²SCAN+rVV10": {"on_each_member's_sign": {"agree": 10, "disagree": 0}, "on_each_pair's_order": {"agree": 27, "disagree": 12, "too_close_to_tell": 6}, "mean_difference": -0.28, "mean_absolute_difference_as_percent_of_the_mean_size": 17.9, "mean_absolute_difference_in_changes_between_members_as_percent_of_their_mean_size": 60.1}, "ωB97M-V against r²SCAN+rVV10": {"on_each_member's_sign": {"agree": 7, "disagree": 0}, "on_each_pair's_order": {"agree": 17, "disagree": 2, "too_close_to_tell": 2}, "mean_difference": 0.176, "mean_absolute_difference_as_percent_of_the_mean_size": 10.4, "mean_absolute_difference_in_changes_between_members_as_percent_of_their_mean_size": 29.4}, "RPBE against r²SCAN+rVV10": {"on_each_member's_sign": {"agree": 10, "disagree": 0}, "on_each_pair's_order": {"agree": 28, "disagree": 12, "too_close_to_tell": 5}, "mean_difference": -1.05, "mean_absolute_difference_as_percent_of_the_mean_size": 67.3, "mean_absolute_difference_in_changes_between_members_as_percent_of_their_mean_size": 71.4}}}]}